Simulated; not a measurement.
{"formula": "ZnWN2", "space_group": "P6_3mc", "property": "effective masses", "method": {"name": "HSE06 with spin–orbit coupling and without phonons, as the bare bands' conductivity masses, averaged over each edge's carriers at 300 K", "program": "dft"}, "notes": ["Coordinates of k are in the reciprocal axes of the conventional cell."], "caution": "Some of these results are doubtful; see the notes after them.", "structure": {"cell": {"a": 2.917, "c": 11.454}, "sites": [["Zn", "2b", "1/3", "2/3", 0], ["W", "2b", "1/3", "2/3", 0.23], ["N", "2b", "1/3", "2/3", 0.6132], ["N", "2b", "1/3", "2/3", 0.8362]], "relaxed_in": "r²SCAN", "starting_structure": "a guess, made by putting other elements into another crystal's structure, and relaxing or resizing it with learned potentials"}, "values": {"electron_mass_mₑ": 0.4, "electron_mass_in_the_lightest_direction_mₑ": 0.25, "electron_mass_in_the_heaviest_direction_mₑ": 0.58, "electron_density_of_states_mass_mₑ": 0.93, "effective_density_of_conduction_states_at_300_K_per_cm3": 2.3e+19, "hole_mass_mₑ": 0.48, "hole_mass_in_the_lightest_direction_mₑ": 0.42, "hole_mass_in_the_heaviest_direction_mₑ": 0.51, "hole_density_of_states_mass_mₑ": 0.48, "effective_density_of_valence_states_at_300_K_per_cm3": 8.5e+18}, "ground_state": {"method": "r²SCAN", "program": "dft", "energy_above_hull_meV_per_atom": 12, "magnetic_order": "none"}, "notes_on_the_results": {"notes": ["Electrons at 300 K, from the DFT code's levels in HSE06, with spin–orbit coupling. The sums are on a k-mesh of 30,976 points, which is filled where there are carriers. HSE06's levels were found at 123 distinct points, and give a gap of 0.35 eV. The electrons lie in six valleys near k = (0.15, 0.15, 0). At the edge the first two levels, usually one band's two spins, lie 0.08 eV apart. The density-of-states mass allows for that, and the distance to the next band is taken from their mean.", "Over all their valleys, the conductivity mass is 0.58 mₑ in the ab plane and 0.25 along c, with a harmonic mean of 0.40. The density-of-states mass is 0.93 mₑ, and so the complexity factor is 3.5, which is that mass over the conductivity mass's harmonic mean in all three directions, both unrounded, to the power 3/2. Among the calculated states within 0.1 eV of the edge, the next band lies at least 1.50 eV higher at the same wavevector.", "Holes at 300 K, from the DFT code's levels in HSE06, with spin–orbit coupling. The sums are on a k-mesh of 23,232 points, which is filled where there are carriers. HSE06's levels were found at 47 distinct points, and give a gap of 0.35 eV. The holes lie in one valley at Γ.", "Over all their valleys, the conductivity mass is 0.51 mₑ in the ab plane and 0.42 along c, with a harmonic mean of 0.48. The density-of-states mass is 0.48 mₑ, and so the complexity factor is 1.0, which is that mass over the conductivity mass's harmonic mean in all three directions, both unrounded, to the power 3/2. Among the calculated states within 0.1 eV of the edge, the next band lies at least 1.68 eV lower at the same wavevector.", "The remaining notes are on the crystal's structure and ground state.", "The ground state's bands, in r²SCAN, touch or overlap only slightly, and that functional can close a real gap."], "on_the_method": {"known_error": "We have no test on so narrow a gap, and in our tests on 15 crystals without moments and with gaps over 1 eV, HSE06's electron masses were typically 10% from the measured ones, while holes' are less sure."}}, "run_times": {"this_property": ["HSE06 single point with band energies (8 atoms, 243 k-points, bands at 2 k-points): 21 s on 16 vCPUs (AMD EPYC).", "HSE06 single point (8 atoms, 243 k-points): 10 s on 16 vCPUs (AMD EPYC).", "r²SCAN single point with band energies, 2 runs (8 atoms, 98 k-points, bands at 50 k-points): 8 s each on 4 vCPUs (AMD EPYC).", "HSE06+SOC single point with band energies, 19 runs (8 atoms, 98 k-points): from 43 s (bands at 1 k-point) to 5.7 min (bands at 10 k-points) on 16 vCPUs, summing to 60 min.", "Together these used 16 vCPU-hours."]}}